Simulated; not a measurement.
{"property": "migration barrier of a dopant or an impurity", "host": "WSe2", "host_structure": "bulk 2H", "guest": "Ge", "defect": "interstitial Ge", "charge": 2, "unpaired_electrons": 0, "choice_of_charge": "A rough first look in r²SCAN tried the charges +4, +2 and 0, and set aside +4, for which it had no lowest form that held its carriers. This one was taken as the lowest of the rest over part of the gap. It needn't be the stable one at a given Fermi level.", "definition": "The highest point of the lowest path that was found on which the guest can travel without end in at least one direction, counted from the defect's lowest form (a form is a relaxed local minimum), at a fixed charge and spin. As for diffusion in equilibrium, the path needn't pass through that form, though a guest that starts there has to get out of it first. The guest may take a host atom's site while that atom stays beside it (within 3.3 Å for the lowest form, unless the path has a lower one, and about 4.7 Å on the way, or 0.3 Å more in the larger cell). It leaves out the energy to form the defect, and any trapping at others.", "method": "Plane-wave PAW DFT in our DFT code, on the host's measured lattice (Schutte et al., 1987, doi:10.1016/0022-4596(87)90057-0), with the supercell fixed and all atoms free, but for one far atom in each layer, whose two coordinates along the layer were fixed to keep the layers in register. Forms were relaxed from many starts and joined by climbing-image elastic bands, in r²SCAN at 420 eV, in 72 sites with one mean-value k-point. The search then went on from its low forms and hops in 192 sites with one mean-value k-point. In all it took 62 relaxations and 28 bands in r²SCAN. r²SCAN's barrier is from single points on the deciding structures, at 520 eV with 2×2×2 k-points. HSE06's adds to each of those the change from r²SCAN to HSE06 in the 72-site cell, where both relaxed the forms and the bands. HSE06 had no search of its own. The barrier has no spin polarisation. Single points at 420 eV, with the searches' k-points, then tested the lowest form and the highest saddle against r²SCAN's triplet and, if that lay under 2.5 eV above, against a start with opposite spins. Warnings about magnetism can come from those. A charged cell has a uniform background, and no correction, which would nearly cancel in a barrier. There is no zero-point, thermal, spin–orbit or added dispersion term.", "known_errors": "Against measured barriers of interstitials, r²SCAN missed 13 in covalent semiconductors, mostly silicon, by 0.11 eV on average (at worst 0.75 too low); 5 of H, Li and He in TiO₂, SnO₂ and In₂O₃ by 0.42 eV on average (at worst 1.15 too low); and 10 loosely measured ones, most in nitrides, by 0.43 eV on average (at worst 1.15 too low). HSE06 did about as well. None was of a halogen or in HfO₂, ZrO₂ or Al₂O₃, and a measured barrier can include trapping or be along a harder direction. The search can miss a lower form or path. A second one, with other random starts and twice the effort, moved 3 of 97 barriers by over 0.1 eV. VASP, on the same structures, came within 0.02 eV of 18 r²SCAN barriers of closed-shell defects in hosts with a gap, on average, and 0.11 at worst.", "doubts": ["Some of these results are doubtful; see the notes after them."], "migration_barrier_eV": {"r2SCAN": 1.12, "HSE06": 1.11}, "r2SCAN_barrier_is_for_travel": "within the (0 0 1) plane", "directions": {"about": "These are r²SCAN's as relaxed, and those by extent count from form A. Directions and planes are in the conventional cell, and stand for their equivalents, which together may span more dimensions than one path does. All but the lowest had a lighter search, and so are upper bounds.", "r2SCAN_barriers_by_extent_of_travel_eV": {"within the (0 0 1) plane": 1.12, "in all three dimensions": 3.85}}, "path": {"about": "Structures and energies here are r²SCAN's as relaxed, before the final single points, and energies count from form A. A letter stands for all of a form's copies by symmetry, and a hop may be taken either way. Up to five of the lowest forms are listed, with those on the path. Other atoms than those named may lie well off their sites.", "forms": {"A": {"r2SCAN_energy_eV": 0.0, "is": "Ge between the sites. Nearest to the guest are 6 Se at 2.57 to 2.58 Å."}, "B": {"r2SCAN_energy_eV": 2.43, "is": "Ge between the sites. Nearest to the guest are 1 Se at 2.23 Å, 1 W at 2.47 Å and 3 Se at 2.56 to 2.59 Å."}, "C": {"r2SCAN_energy_eV": 2.71, "is": "Ge 0.7 Å from a site of Se, with a displaced Se atom 2.1 Å from it. Nearest to the guest are 1 Se at 2.15 Å and 2 W at 2.40 to 2.41 Å."}, "D": {"r2SCAN_energy_eV": 3.36, "is": "Ge between the sites. Nearest to the guest are 3 W at 2.31 to 2.33 Å and 6 Se at 2.55 to 2.63 Å."}}, "hops": [{"hop": 1, "between": ["A", "A"], "largest_moves": "Ge by 3.3 Å", "r2SCAN_energies_along_it_eV": [0.0, 0.13, 0.86, 1.11, 1.12, 1.11, 0.76, 0.21, 0.0], "is_the_highest": true}], "a_sequence_of_hops_that_repeats": [1], "at_the_highest_saddle": "Nearest to the guest are 4 Se at 2.43 to 2.48 Å."}, "r2SCAN_as_relaxed_by_sites_in_the_supercell_eV": {"72": 1.26, "192": 1.12, "72, for the larger cell's form and saddle": 1.25}, "structures": {"about": "The cells are the host's measured ones. The atoms are those within 4.5 Å of the guest, in Å from it, as r²SCAN relaxed them. The saddle needn't lie beside the lowest form.", "space_group": "P6_3/mmc (194)", "conventional_cell_ang": [[3.282, 0.0, 0.0], [-1.641, 2.842, 0.0], [0.0, 0.0, 12.96]], "supercell_ang": [[13.128, 0.0, 0.0], [-6.564, 11.369, 0.0], [0.0, 0.0, 25.92]], "lowest_form": ["Ge 0.00 0.00 0.00", "Se -1.69 -0.97 1.68", "Se 0.00 -1.95 -1.68", "Se 1.69 0.97 -1.68", "Se 0.00 1.95 1.68", "Se 1.69 -0.98 1.68", "Se -1.69 0.98 -1.68", "W 1.66 -0.96 -3.32", "W -1.66 -0.96 -3.32", "W -1.66 0.96 3.32", "W 1.66 0.96 3.32", "W 0.00 -1.91 3.32", "W 0.00 1.91 -3.32", "Se 3.29 -1.90 -1.63", "Se 3.29 1.90 1.63", "Se -3.29 1.90 1.63", "Se -3.29 -1.90 -1.63", "Se 0.00 -3.80 1.63", "Se 0.00 3.80 -1.63"], "highest_saddle": ["Ge 0.00 0.00 0.00", "Se -0.03 0.18 2.42", "Se -0.02 -1.95 -1.48", "Se 1.70 1.09 -1.43", "Se -1.73 1.08 -1.41", "W -0.02 0.08 -3.08", "Se 1.60 -2.68 2.03", "Se -1.64 -2.68 2.03", "Se 3.23 0.15 2.04", "Se -3.28 0.15 2.05", "Se 1.62 2.96 2.05", "Se -1.66 2.96 2.05", "Se 3.27 -1.81 -1.35", "Se -3.30 -1.81 -1.35", "Se -0.02 3.91 -1.34", "W -0.02 -1.83 3.80", "W 1.70 1.14 3.82", "W -1.75 1.14 3.82", "W 1.68 -2.77 -3.08", "W -1.72 -2.77 -3.08", "W 3.29 0.06 -3.05"]}, "notes_on_the_results": {"doubts": ["r²SCAN's barrier changed by -0.14 eV from the smaller supercell to the larger, so it may not be converged in the cell's size. The larger has twice as many layers but is only 15% wider, so the guest is hardly more dilute along them."]}, "warnings_in_any_run_including_those_set_aside": {"cutoff_below_recommended": "The cutoff of 420 eV is below the recommended 500 eV.", "barrier_in_doubt": "The path is highest at an end point, so it has no barrier, to the accuracy of force_tolerance.", "neb_end_point": "The first end point has a residual force of 0.0645 eV/Å, so the barrier from this end point is underestimated.", "lost_moment": "An atom or the cell lost its initial magnetic moment."}, "run_times": ["a first look at one charge, with several r²SCAN relaxations side by side, in our DFT code (73 atoms): 339 s on 16 vCPUs (AMD EPYC).", "a stretch of the search, which is many r²SCAN relaxations and elastic bands, in our DFT code, 2 runs (73 atoms): 372 to 6,505 s each on 16 vCPUs (AMD EPYC).", "r²SCAN single point, in our DFT code, 2 runs (73 atoms): 31 to 32 s each on 16 vCPUs (AMD EPYC).", "a stretch of the search, which is many r²SCAN relaxations and elastic bands, in our DFT code (193 atoms): 3,634 s on 32 vCPUs (AMD EPYC).", "r²SCAN single point, at the higher cutoff and on the finer mesh, in our DFT code, 2 runs (193 atoms): 583 to 629 s each on 16 vCPUs (AMD EPYC).", "relaxations in r²SCAN and then in HSE06, in our DFT code (73 atoms): 121 s on 16 vCPUs (AMD EPYC).", "elastic bands in r²SCAN and then in HSE06, with their ends' relaxations, in our DFT code (73 atoms): 921 s on 16 vCPUs (AMD EPYC).", "HSE06 single point, in our DFT code (73 atoms): 110 s on 16 vCPUs (AMD EPYC).", "r²SCAN single points that test a closed shell against spin-polarised states, in our DFT code (193 atoms): 654 s on 32 vCPUs (AMD EPYC).", "r²SCAN and HSE06 single points that test a closed shell against spin-polarised states, in our DFT code, 2 runs (73 atoms): 675 to 714 s each on 16 vCPUs (AMD EPYC)."]}